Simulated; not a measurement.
{"formula": "Cs3BiF7", "space_group": "Cm", "property": "relaxed structure and formation energy", "method": {"name": "r²SCAN", "program": "dft", "known_error": "On oxides and halides in our tests, it missed measured formation enthalpies by 0.07 eV per atom and volumes by 1% on average. Its competing phases and elements may have used any of our builds. Put on one zero, their energies agreed within 0.13 meV per atom in nine of ten, but about one magnetic run in fifty ended in another state."}, "notes": ["A learned potential took the relaxation's first steps, and DFT finished it. No distortion of lower symmetry was looked for, except any that an order of spins or orbitals brings, so the crystal may be unstable against one.", "The values with spin–orbit coupling rest on a further run, with no atom moved and the spins started along c. All the others leave it out. In our tests on four compounds of Pb, formation energies lay 0.12 eV per atom below measured enthalpies on average without the coupling, and 0.03 below with it.", "Without spin–orbit coupling, which lowers free atoms of Tl, Pb, Bi and Po, the cohesive energy is too high.", "A label such as Cs1 counts that element's sites, in the structure's order.", "The formation energy is relative to bcc Cs, rhombohedral Bi and F₂ molecules.", "Our list of phases has no other structure of this formula, so none was compared.", "Its gap is called direct or indirect in the zone of the magnetic cell, which is twice as large as the crystal's primitive cell and folds its bands.", "r²SCAN can choose the wrong magnetic order, or give one to a crystal that really has none."], "caution": "Some of these results are doubtful; see the notes after them.", "values": {"formation_energy_eV_per_atom": -2.682, "energy_above_hull_meV_per_atom": 42, "cohesive_energy_eV_per_atom": 3.63, "band_gap_eV": 0.52, "gap_is_direct": false, "least_direct_gap_eV": 0.62, "density_g_per_cm3": 4.81, "volume_Å3_per_atom": 23.24, "magnetic_order": "antiferromagnetic", "kind_of_order_is_decided_in_this_method": true, "net_moment_μB_per_formula_unit": 0.0, "formation_energy_with_spin_orbit_eV_per_atom": -2.63, "band_gap_with_spin_orbit_eV": 0.52, "dimensions_of_bonding": 3, "is_polar": true, "nearest_neighbours_Å": {"Bi–F": 2.17, "Cs–F": 2.88}, "neighbours": {"Cs1": "7 F (5 at 2.88 to 2.99 and 2 at 3.45 Å)", "Cs2": "7 F at 2.93 to 3.28 Å", "Bi": "7 F at 2.17 to 2.27 Å [BiF₇ pentagonal bipyramid]", "F1, F3 and F4": "1 Bi at 2.18 to 2.27 Å and 3 Cs at 2.90 to 3.05 Å", "F2": "1 Bi at 2.17 Å and 3 Cs (1 at 2.88 and 2 at 3.28 Å)", "F5": "1 Bi at 2.18 Å and 3 Cs (1 at 2.96, 1 at 3.03 and 1 at 3.45 Å)"}, "lowest_mixture_of_other_formulas": [{"formula": "Cs3BiF8", "space_group": "P6_3mc", "share_of_atoms": 0.545, "formation_energy_eV_per_atom": -2.629, "structure_is_from": "Alexandria"}, {"formula": "Cs3BiF6", "space_group": "C2/c", "share_of_atoms": 0.455, "formation_energy_eV_per_atom": -2.837, "structure_is_by_analogy": true}], "energy_above_that_mixture_meV_per_atom": 42}, "structure": {"cell": {"a": 9.864, "b": 9.193, "c": 7.371, "beta": 130.12}, "sites": [["Cs", "2a", 0, 0, 0], ["Cs", "4b", 0.0119, 0.2637, 0.5594], ["Bi", "2a", 0.5486, 0, 0.1063], ["F", "2a", 0.3721, 0, 0.1883], ["F", "2a", 0.7052, 0, 0.9945], ["F", "2a", 0.8128, 0, 0.4815], ["F", "4b", 0.112, 0.2754, 0.2493], ["F", "4b", 0.3715, 0.1457, 0.8062]], "relaxed_in": "r²SCAN", "before_relaxation": {"source": "a calculated one from the Alexandria database", "space_group": "Cm", "cell": {"a": 9.865, "b": 9.409, "c": 7.418, "beta": 128.91}, "sites": [["Cs", "2a", 0, 0, 0], ["Cs", "4b", 0.0056, 0.2626, 0.5536], ["Bi", "2a", 0.5441, 0, 0.101], ["F", "2a", 0.3753, 0, 0.2018], ["F", "2a", 0.6972, 0, 0.9779], ["F", "2a", 0.8074, 0, 0.4709], ["F", "4b", 0.1093, 0.2759, 0.24], ["F", "4b", 0.3632, 0.1441, 0.8046]]}}, "notes_on_the_results": {"notes": ["The hull is built from a list of measured and predicted phases of these elements, in the same method. Most of those were relaxed by a learned potential and then loosely by DFT, which in a few left the potential's cell as it was. Unlike the crystal, the competing phases and elements weren't searched for opposed orders of spins that no one atom holds, which could lower some of them.", "The relaxed crystal is itself among the listed phases, one from Alexandria.", "Each spin is spread over several atoms or lies between them. The spin density's absolute value adds up to 1.11 μB per formula unit, and the moments within atomic spheres, without their signs, to 0.88. The state that counts as parallel spins has a net moment of 1.00 μB per formula unit.", "Spin–orbit coupling changes the gap by at most a third, and on average narrows the direct gaps by under a third of the least one, so the bands are taken not to be inverted by it.", "Where a spin is spread over several atoms, as here, the gap in r²SCAN was typically about half of HSE06's in our tests.", "By the formula's charges, its Bi has a partly filled s shell, so in the real crystal those ions may split into two valences, and have no moments. In our tests the lowest forms of BaBiO₃, SrBiO₃ and BiO₂ had two Bi sites and no moments.", "Another opposed order of its spins, which wasn't relaxed, may lie as low, and would have somewhat different moments and bands."]}, "run_times": {"relaxation_and_ground_state": ["The learned potential PET-MAD, first guess at the structure, which DFT may not use (11 atoms): 10 s on 4 vCPUs (AMD EPYC).", "r²SCAN single point, 7 runs (11 atoms): from 23 s (75 k-points, light settings) to 39 s (72 k-points, spin-polarised, light settings) on 4 vCPUs (Intel Xeon), summing to 3.5 min.", "r²SCAN single point, 7 runs: from 13 s (22 atoms, 36 k-points, spin-polarised, light settings) to 23 s (22 atoms, 40 k-points, spin-polarised, light settings) on 16 vCPUs (Intel Xeon), summing to 2.2 min.", "r²SCAN relaxation (11 atoms, 75 k-points, spin-polarised, 6 steps): 26 s on 16 vCPUs (Intel Xeon).", "r²SCAN single point, 20 runs (spin-polarised): from 7 s (11 atoms, 24 k-points, light settings) to 8.4 min (22 atoms, 80 k-points) on 4 vCPUs, summing to 36 min.", "r²SCAN single point with band energies (22 atoms, 96 k-points, bands at 88 k-points, spin-polarised): 1.8 min on 16 vCPUs (Intel Xeon).", "r²SCAN single point with band energies, 2 runs (22 atoms, spin-polarised): 42 s (30 k-points, bands at 10 k-points) and 4.4 min (96 k-points, bands at 46 k-points) on 4 vCPUs (Intel Xeon).", "r²SCAN+SOC single point with band energies (22 atoms, 30 k-points, bands at 10 k-points): 37 min on 4 vCPUs (Intel Xeon).", "r²SCAN+SOC single point with band energies (22 atoms, 30 k-points, with a search for the band edges over many further k-points): 28 min on 16 vCPUs (Intel Xeon).", "Together these used 14 vCPU-hours."]}}